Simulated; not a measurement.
{"material": "amorphous Al₇₉Ti₂₁ oxide", "family": "silicate glasses and oxynitrides", "design": {"base": "Al", "second": "Ti", "second_percent": 21, "third": null, "third_percent": 0, "fourth": null, "fourth_percent": 0, "nitrogen": 0}, "nominal_atomic_percent": {"Al": 30.33, "O": 61.61, "Ti": 8.06}, "method": "One cell of this glass, which learned potentials quenched from the melt and DFT then relaxed. One cell's values scatter about the glass's. Springs kept the hot anions from pairing. So fast a quench leaves more disorder than a real glass has, and the composition may really crystallise or unmix. VASP then calculated the cells in r²SCAN+rVV10 at one k-point, without spin. A cell counts as relaxed if no force is over 0.15 eV/Å. A learned potential proposes how the ions follow a strain or a field, and directions in which it slides are pinned. That can leave one cell's modulus a fifth too high. The moduli are Voigt's averages, an upper bound. Neighbours are counted within 1.32 times the cation's usual distance to its three nearest anions, and their means are over the cations. The mean bond length averages each kind of bond's median. The formation energy is from the elements' crystals and molecules, whose runs had their own cutoff and k-meshes, with no correction. The electrons' responses are plain r²SCAN's. The spectrum is of independent electrons on a finer mesh, with the empty bands raised by HSE06's shift. Tauc's line is fitted where α is 30,000 to 200,000 per cm, and no gap is given where it ends well below the cells' lowest transitions. The index is at 633 nm, from ε∞ in a finite field, with that spectrum's dispersion.", "check_against_measurements": {"summary": "Against measurements on dense films and bulk glasses of oxides and oxynitrides, this method's mean error, and its root-mean-square error in a change, were: density 1% low and 5% (45 cases); Young's modulus 18% low and 21% (29 cases); index 1% high and 3% (34 cases); dielectric constant κ 3% low and 37% (76 cases); Tauc gap 13% low and 23% (31 cases, and 1 with no value). Over amorphous materials of all sorts, they were 1% high and 2% for 50 bond lengths, and 1% high and 13% for 53 coordination numbers. No formation energy or thermal conductivity was compared.", "properties": {"density": {"bar": "met", "least_change_taken_as_resolved": "12%"}, "Young's modulus": {"bar": "missed, with an error in a change of 21% (23% among films), against a bar of 11% and 64% for predicting no change", "least_change_taken_as_resolved": "26%"}, "refractive index": {"bar": "missed, with an error in a change of 4.1% among films, against a bar of 3.5% and 19% for predicting no change", "least_change_taken_as_resolved": "7%"}, "dielectric constant κ": {"bar": "missed, with an error in a change of 37% (45% among films), against a bar of 15% and 90% for predicting no change", "least_change_taken_as_resolved": "45%"}, "Tauc gap": {"bar": "missed, with an error in a change of 23%, against a bar of 9% and 39% for predicting no change", "least_change_taken_as_resolved": "26%"}, "mean bond length": {"bar": "missed, with an error in a change of 2.7% among films, against a bar of 2% and 22% for predicting no change", "least_change_taken_as_resolved": "4%"}, "mean coordination number": {"bar": "missed, with an error in a change of 13% (15% among films), against a bar of 10% and 69% for predicting no change", "least_change_taken_as_resolved": "17%"}}}, "atoms_in_the_cell": {"Al": 30, "O": 61, "Ti": 8}, "density_g_per_cm3": 3.314, "youngs_modulus_gpa": 143.756, "mean_coordination": 4.868, "mean_bond_length_angstrom": 1.851, "formation_energy_ev_per_atom": -3.232, "static_dielectric_constant": 11.069, "refractive_index": 1.832, "tauc_gap_ev": 4.309, "bulk_modulus_gpa": 119.784, "shear_modulus_gpa": 55.292, "electronic_dielectric_constant": 3.263, "hse06_gap_between_levels_at_gamma_ev": 4.085, "failures": [], "structure_from_the_learned_potential": {"cubic_cell_side_angstrom": 10.283, "positions_angstrom": {"Al": [[1.682, 9.873, 8.203], [6.927, 8.841, 4.456], [0.383, 2.284, 4.123], [3.816, 8.311, 3.298], [2.361, 5.589, 5.992], [3.006, 9.61, 0.683], [3.795, 8.065, 7.368], [4.939, 6.377, 4.922], [4.18, 3.475, 4.505], [10.272, 4.167, 6.718], [6.076, 2.724, 7.945], [4.618, 0.497, 8.429], [8.973, 8.847, 6.925], [7.281, 10.178, 8.875], [0.837, 7.081, 8.054], [8.514, 7.323, 2.305], [3.908, 3.642, 9.455], [1.207, 2.924, 9.316], [2.716, 2.552, 6.652], [0.393, 5.783, 0.239], [6.407, 2.409, 2.829], [10.17, 10.193, 0.082], [2.34, 0.424, 4.146], [7.926, 9.918, 1.549], [2.188, 5.528, 3.156], [8.232, 7.352, 9.475], [5.369, 1.208, 0.719], [7.771, 1.371, 6.072], [0.599, 9.123, 2.518], [0.127, 1.436, 6.443]], "O": [[4.926, 2.109, 9.465], [5.392, 2.163, 4.267], [4.165, 5.112, 0.193], [1.871, 6.54, 9.481], [7.042, 6.113, 9.244], [5.062, 2.777, 1.722], [0.728, 0.608, 4.859], [6.315, 6.042, 6.311], [7.522, 3.559, 3.599], [9.121, 2.16, 5.207], [10.0, 7.776, 3.249], [0.059, 3.732, 3.116], [4.042, 9.927, 4.271], [0.415, 1.529, 9.997], [8.268, 8.259, 0.687], [2.57, 3.323, 8.285], [1.745, 1.62, 2.874], [1.045, 3.063, 5.734], [5.458, 4.776, 4.393], [2.114, 9.083, 3.353], [4.595, 9.588, 7.018], [1.201, 5.908, 4.625], [6.726, 0.206, 5.116], [8.22, 8.17, 5.422], [3.361, 4.156, 5.9], [1.696, 1.035, 7.257], [0.126, 9.33, 8.78], [9.783, 6.659, 9.173], [1.134, 5.454, 7.23], [9.633, 10.23, 1.919], [1.754, 5.98, 1.524], [7.801, 8.602, 8.253], [4.453, 1.82, 7.092], [9.234, 5.911, 1.39], [6.714, 0.999, 7.625], [3.797, 0.676, 1.442], [4.473, 7.221, 8.77], [2.098, 8.312, 7.507], [3.546, 6.567, 3.625], [3.189, 1.777, 5.052], [5.755, 10.131, 9.776], [3.813, 8.17, 1.393], [9.016, 5.107, 5.856], [8.205, 6.046, 3.675], [10.057, 2.842, 7.885], [3.051, 3.942, 3.178], [1.299, 9.251, 0.85], [9.052, 0.304, 6.848], [10.168, 7.596, 6.572], [7.508, 8.747, 2.843], [6.93, 3.118, 6.314], [6.706, 0.891, 1.915], [8.382, 0.526, 10.102], [5.456, 7.916, 4.258], [3.114, 10.1, 9.249], [5.135, 4.253, 8.21], [2.563, 3.061, 0.373], [3.723, 6.735, 6.211], [7.523, 3.054, 8.967], [8.261, 3.138, 1.245], [0.096, 4.096, 10.073]], "Ti": [[8.933, 2.672, 9.88], [5.734, 5.97, 8.118], [9.621, 6.79, 4.918], [7.216, 4.564, 5.231], [4.873, 0.703, 5.477], [3.112, 2.485, 1.934], [8.846, 4.368, 2.462], [3.286, 6.59, 0.303]]}}, "structure_relaxed_by_dft": {"cubic_cell_side_angstrom": 10.28, "positions_angstrom": {"Al": [[1.681, 9.871, 8.2], [6.927, 8.839, 4.463], [0.372, 2.276, 4.12], [3.815, 8.304, 3.301], [2.364, 5.589, 5.984], [3.005, 9.601, 0.683], [3.798, 8.066, 7.376], [4.938, 6.379, 4.926], [4.191, 3.487, 4.49], [10.273, 4.169, 6.716], [6.083, 2.73, 7.939], [4.62, 0.499, 8.427], [8.984, 8.848, 6.934], [7.282, 10.176, 8.868], [0.847, 7.068, 8.048], [8.498, 7.316, 2.307], [3.907, 3.639, 9.449], [1.208, 2.924, 9.309], [2.714, 2.557, 6.646], [0.404, 5.79, 0.244], [6.412, 2.411, 2.826], [10.163, 10.195, 0.081], [2.337, 0.413, 4.143], [7.92, 9.911, 1.55], [2.18, 5.527, 3.154], [8.228, 7.349, 9.471], [5.369, 1.205, 0.72], [7.758, 1.376, 6.063], [0.593, 9.111, 2.509], [0.122, 1.437, 6.443]], "O": [[4.926, 2.11, 9.461], [5.397, 2.17, 4.267], [4.175, 5.101, 0.197], [1.884, 6.519, 9.473], [7.048, 6.1, 9.236], [5.059, 2.772, 1.724], [0.73, 0.603, 4.867], [6.319, 6.031, 6.309], [7.517, 3.572, 3.589], [9.111, 2.151, 5.19], [9.989, 7.77, 3.249], [0.057, 3.731, 3.124], [4.037, 9.919, 4.27], [0.41, 1.539, 10.006], [8.264, 8.253, 0.688], [2.568, 3.334, 8.276], [1.741, 1.617, 2.874], [1.04, 3.056, 5.734], [5.461, 4.786, 4.383], [2.111, 9.074, 3.343], [4.595, 9.587, 7.016], [1.192, 5.902, 4.626], [6.713, 0.207, 5.11], [8.216, 8.165, 5.434], [3.358, 4.154, 5.884], [1.693, 1.042, 7.262], [0.117, 9.343, 8.769], [9.791, 6.668, 9.179], [1.14, 5.449, 7.224], [9.63, 10.227, 1.917], [1.748, 5.986, 1.525], [7.796, 8.598, 8.249], [4.443, 1.826, 7.088], [9.232, 5.906, 1.394], [6.705, 1.003, 7.625], [3.796, 0.673, 1.44], [4.475, 7.219, 8.78], [2.101, 8.307, 7.517], [3.534, 6.562, 3.647], [3.191, 1.769, 5.046], [5.754, 10.127, 9.773], [3.817, 8.163, 1.398], [9.017, 5.111, 5.864], [8.198, 6.045, 3.684], [10.05, 2.841, 7.88], [3.048, 3.944, 3.167], [1.295, 9.241, 0.841], [9.037, 0.31, 6.843], [10.178, 7.598, 6.571], [7.505, 8.746, 2.849], [6.934, 3.124, 6.31], [6.709, 0.895, 1.913], [8.38, 0.519, 10.096], [5.456, 7.914, 4.265], [3.114, 10.094, 9.247], [5.133, 4.255, 8.202], [2.561, 3.056, 0.367], [3.733, 6.725, 6.231], [7.515, 3.06, 8.977], [8.268, 3.114, 1.25], [0.103, 4.102, 10.068]], "Ti": [[8.936, 2.675, 9.876], [5.729, 5.97, 8.114], [9.616, 6.793, 4.919], [7.223, 4.58, 5.225], [4.862, 0.712, 5.477], [3.106, 2.481, 1.935], [8.846, 4.363, 2.45], [3.299, 6.586, 0.299]]}}, "run_times": ["melt and quench on the learned potential PET-MAD-S 1.6 (with VASP's single points, to correct its pressure), 6 runs (99 atoms): 5,921 to 7,774 s each on 4 vCPUs (AMD EPYC, Intel Xeon).", "r²SCAN+rVV10 relaxation in VASP, 6 runs (99 atoms): 251 to 906 s each on 16 vCPUs (AMD EPYC, Intel Xeon).", "r²SCAN response to a field in VASP, 4 runs (99 atoms): 736 to 1,298 s each on 16 vCPUs (AMD EPYC).", "r²SCAN+rVV10 force constants in VASP, 4 runs (99 atoms): 446 to 760 s each on 16 vCPUs (AMD EPYC).", "r²SCAN+rVV10 elastic constants in VASP, 6 runs (99 atoms): 603 to 1,021 s each on 16 vCPUs (AMD EPYC, Intel Xeon).", "HSE06 levels in VASP, 4 runs (99 atoms): 132 to 242 s each on 16 vCPUs (AMD EPYC).", "r²SCAN optical spectrum in VASP, 4 runs (99 atoms): 271 to 696 s each on 16 vCPUs (AMD EPYC, Intel Xeon)."]}